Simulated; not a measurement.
{"formula": "Y6PtCu5", "space_group": "Cmmm", "property": "plasma frequency and Fermi velocity", "method": {"name": "r²SCAN", "program": "The DFT code and BoltzTraP2 26.3.1", "known_error": "In our tests on 28 metals, its plasma frequencies missed the measured ones by 13% in the median and were mostly too high, most of all in the magnets Fe and FeSn, at 1.7 and 2.6 times the measured."}, "notes": ["BoltzTraP2 interpolated the bands from 2498 irreducible k-points. The sums over the Fermi surface are at 300 K, without spin–orbit coupling. The plasma frequency is Drude's, unscreened. All electrons are taken to have one mean free path λ, which isn't calculated. Correlations that make electrons heavier are left out."], "structure": {"cell": {"a": 4.893, "b": 14.695, "c": 6.954}, "sites": [["Y", "4k", 0, 0, 0.2479], ["Y", "8n", 0, 0.3342, 0.2496], ["Pt", "2b", 0.5, 0, 0], ["Cu", "2c", 0.5, 0, 0.5], ["Cu", "4i", 0, 0.1724, 0], ["Cu", "4j", 0, 0.1637, 0.5]], "relaxed_in": "r²SCAN", "starting_structure": "a calculated one from the Alexandria database"}, "values": {"plasma_frequency_eV": 4.32, "rms_fermi_velocity_1e5_m_per_s": 5.21, "resistivity_times_mean_free_path_1e-16_ohm_m2": 14.4, "lowest_plasma_frequency_eV": 4.24, "highest_plasma_frequency_eV": 4.42, "resistivity_times_mean_free_path_along_best_axis_1e-16_ohm_m2": 13.7, "resistivity_times_mean_free_path_along_worst_axis_1e-16_ohm_m2": 14.9}, "ground_state": {"method": "r²SCAN", "program": "dft", "energy_above_hull_meV_per_atom": 30, "magnetic_order": "none"}, "notes_on_the_results": {"notes": ["The plasma frequency is 4.42 eV along a, 4.28 along c and 4.24 along b, with a root mean square of 4.32. On their own k-mesh, these sums have 0.55 states per eV and atom at the Fermi level.", "The resistivity times λ is 13.7 × 10⁻¹⁶ Ω m² along a, 14.8 along b and 14.9 along c, with a harmonic mean of 14.4."]}, "run_times": {"this_property": ["r²SCAN single point with band energies, 12 runs (12 atoms, 200 k-points): from 10 s (bands at 70 k-points) to 37 s (bands at 832 k-points) on 16 vCPUs, summing to 4.8 min.", "BoltzTraP2, band interpolation and Boltzmann transport, 5 runs (12 atoms, 9 bands): from 5 s (70 irreducible k-points) to 53 s (2,498 irreducible k-points) on 4 vCPUs (AMD EPYC), summing to 80 s.", "Together these used 82 vCPU-minutes."]}}